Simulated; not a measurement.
{"property": "migration barrier of a dopant or an impurity", "host": "SrTiO3", "host_structure": "tetragonal", "guest": "La", "defect": "interstitial La", "charge": 3, "unpaired_electrons": 0, "choice_of_charge": "Only this charge was tried. It needn't be the stable one at a given Fermi level.", "definition": "The highest point of the lowest path that was found on which the guest can travel without end in at least one direction, counted from the defect's lowest form (a form is a relaxed local minimum), at a fixed charge and spin. As for diffusion in equilibrium, the path needn't pass through that form, though a guest that starts there has to get out of it first. The guest may take a host atom's site while that atom stays beside it (within 3.3 Å for the lowest form, unless the path has a lower one, and about 4.7 Å on the way, or 0.3 Å more in the larger cell). It leaves out the energy to form the defect, and any trapping at others.", "method": "Plane-wave PAW DFT in our DFT code, on the host's r²SCAN lattice, with the supercell fixed and all atoms free. Forms were relaxed from many starts and joined by climbing-image elastic bands, in r²SCAN at 420 eV, in 80 sites with one mean-value k-point. The search then went on from its low forms and hops in 270 sites with one mean-value k-point. In all it took 97 relaxations and 88 bands in r²SCAN. r²SCAN's barrier is from single points on the deciding structures, at 520 eV with 2×2×2 k-points. HSE06's adds to each of those the change from r²SCAN to HSE06 in the 80-site cell, where both relaxed the forms and the bands. HSE06 had no search of its own. The barrier has no spin polarisation. Single points at 420 eV, with the searches' k-points, then tested the lowest form and the highest saddle against r²SCAN's triplet and, if that lay under 2.5 eV above, against a start with opposite spins. Warnings about magnetism can come from those. A charged cell has a uniform background, and no correction, which would nearly cancel in a barrier. There is no zero-point, thermal, spin–orbit or added dispersion term.", "known_errors": "Against measured barriers of interstitials, r²SCAN missed 13 in covalent semiconductors, mostly silicon, by 0.11 eV on average (at worst 0.75 too low); 5 of H, Li and He in TiO₂, SnO₂ and In₂O₃ by 0.42 eV on average (at worst 1.15 too low); and 10 loosely measured ones, most in nitrides, by 0.43 eV on average (at worst 1.15 too low). HSE06 did about as well. None was of a halogen or in HfO₂, ZrO₂ or Al₂O₃, and a measured barrier can include trapping or be along a harder direction. The search can miss a lower form or path. A second one, with other random starts and twice the effort, moved 3 of 97 barriers by over 0.1 eV. VASP, on the same structures, came within 0.02 eV of 18 r²SCAN barriers of closed-shell defects in hosts with a gap, on average, and 0.11 at worst.", "doubts": ["Some of these results are doubtful; see the notes after them."], "migration_barrier_eV": {"r2SCAN": 1.7, "HSE06": 1.69}, "r2SCAN_barrier_is_for_travel": "in all three dimensions, to within about 0.05 eV", "directions": {"about": "These are r²SCAN's as relaxed, and those by extent count from form A. Directions and planes are in the conventional cell, and stand for their equivalents, which together may span more dimensions than one path does. All but the lowest had a lighter search, and so are upper bounds.", "r2SCAN_barriers_by_extent_of_travel_eV": {"within the (1 -1 0) plane": 1.69, "in all three dimensions": 1.7}}, "path": {"about": "Structures and energies here are r²SCAN's as relaxed, before the final single points, and energies count from form A. A letter stands for all of a form's copies by symmetry, and a hop may be taken either way. Up to five of the lowest forms are listed, with those on the path. Other atoms than those named may lie well off their sites.", "forms": {"A": {"r2SCAN_energy_eV": 0.0, "is": "La between the sites, with a displaced Sr atom 2.6 Å from it. Nearest to the guest are 4 O at 2.27 to 2.28 Å, 1 Sr at 2.57 Å and 4 O at 2.64 to 2.65 Å."}, "B": {"r2SCAN_energy_eV": 0.04, "is": "La between the sites, with a displaced Sr atom 2.6 Å from it. Nearest to the guest are 4 O at 2.27 to 2.28 Å, 1 Sr at 2.56 Å and 4 O at 2.68 Å."}, "C": {"r2SCAN_energy_eV": 0.1, "is": "La between the sites, with a displaced Sr atom 2.6 Å from it. Nearest to the guest are 4 O at 2.27 to 2.28 Å, 1 Sr at 2.56 Å and 4 O at 2.67 Å."}}, "hops": [{"hop": 1, "between": ["B", "A"], "largest_moves": "Sr by 1.9 Å and La by 1.8 Å", "r2SCAN_energies_along_it_eV": [0.05, 0.29, 1.11, 1.69, 1.24, 0.5, 0.14, 0.01], "is_the_highest": true}, {"hop": 2, "between": ["B", "B"], "largest_moves": "La by 1.5 Å, Sr by 1.1 Å and Sr by 1.1 Å", "r2SCAN_energies_along_it_eV": [0.05, 0.25, 0.9, 1.63, 0.87, 0.16, 0.05]}], "a_sequence_of_hops_that_repeats": [1, 2, 1], "at_the_highest_saddle": "Nearest to the guest are 1 O at 2.08 Å, 5 O at 2.38 to 2.54 Å and 1 Sr at 2.57 Å."}, "r2SCAN_as_relaxed_by_sites_in_the_supercell_eV": {"80": 1.77, "270": 1.69, "80, for the larger cell's form and saddle": 1.76}, "structures": {"about": "The cells are the host's r²SCAN ones. The atoms are those within 4.5 Å of the guest, in Å from it, as r²SCAN relaxed them. The saddle needn't lie beside the lowest form.", "space_group": "I4/mcm (140)", "conventional_cell_ang": [[5.518, 0.0, 0.0], [0.0, 5.518, 0.0], [0.0, 0.0, 7.827]], "supercell_ang": [[-16.554, 0.0, 0.0], [0.0, 16.554, 0.0], [8.277, -8.277, -11.741]], "lowest_form": ["La 0.00 0.00 0.00", "O 1.42 -1.43 1.05", "O -1.43 1.42 1.06", "O -1.43 -1.43 1.05", "O 1.43 1.43 1.05", "Sr 0.00 0.00 -2.57", "O -2.37 0.00 -1.18", "O 0.00 -2.37 -1.18", "O 0.00 2.37 -1.18", "O 2.37 0.00 -1.18", "Ti -2.91 0.01 0.72", "Ti 0.01 -2.91 0.72", "Sr 0.01 0.01 3.00", "Ti 2.92 0.00 0.72", "Ti 0.00 2.92 0.72", "Sr -2.70 -2.70 -1.30", "Sr 2.71 -2.71 -1.31", "Sr -2.71 2.71 -1.31", "Sr 2.72 2.72 -1.30", "O 3.02 0.00 2.71", "O 0.00 3.02 2.71", "O 0.00 -3.02 2.71", "O -3.02 0.00 2.71", "O -1.46 -1.46 -3.52", "O 1.46 -1.47 -3.52", "O -1.47 1.46 -3.52", "O 1.46 1.46 -3.52", "O 4.15 -1.37 0.56", "O -1.37 4.15 0.56", "O 1.37 -4.15 0.56", "O -4.15 1.37 0.56", "O -1.36 -4.16 0.56", "O -4.16 -1.36 0.56", "O 4.16 1.36 0.56", "O 1.36 4.16 0.56", "Ti 0.01 -2.88 -3.36", "Ti -2.88 0.01 -3.37", "Ti 2.89 0.01 -3.36", "Ti 0.01 2.89 -3.36"], "highest_saddle": ["La 0.00 0.00 0.00", "O -1.15 -1.12 1.32", "O 1.85 -0.81 1.26", "O -0.84 1.88 1.24", "O 0.66 -2.24 -0.70", "O -2.26 0.68 -0.70", "O -0.55 -0.51 -2.43", "Sr 1.27 1.37 -1.77", "O 1.82 1.86 0.91", "Ti 0.67 -2.46 1.29", "Ti -2.48 0.71 1.28", "Sr -2.29 -2.24 -0.86", "Sr 0.60 0.65 3.23", "Ti 0.63 -2.06 -2.82", "Ti 3.34 0.64 1.00", "O 3.38 0.66 -0.90", "Ti -2.13 0.66 -2.82", "Ti 0.58 3.40 1.03", "O 2.11 -0.75 -2.86", "O 0.61 3.47 -0.91", "O -0.78 2.18 -2.86", "O 0.53 -2.23 3.15", "O -2.24 0.57 3.15", "O -0.62 -3.79 1.15", "O -3.81 -0.59 1.16", "Sr 3.37 -2.10 -0.90", "Sr -2.17 3.41 -0.88", "O 2.09 -3.55 1.33", "O -3.59 2.12 1.32", "O -0.88 -3.36 -2.76", "Sr -2.22 -2.16 3.19", "O -3.39 -0.84 -2.77"]}, "notes_on_the_results": {"doubts": ["In r²SCAN a form with the displaced host atom further from the guest, or the host further rearranged, lies up to 0.8 eV below the lowest compact form. It isn't the zero here, so the barrier may be too low by that much, or the defect may break up before it travels."]}, "warnings_in_any_run_including_those_set_aside": {"cutoff_below_recommended": "The cutoff of 420 eV is below the recommended 500 eV.", "neb_end_point": "The last end point has a residual force of 0.123 eV/Å, so the barrier from this end point is underestimated.", "barrier_in_doubt": "The path is highest at an end point, so it has no barrier, to the accuracy of force_tolerance.", "lost_moment": "An atom or the cell lost its initial magnetic moment."}, "run_times": ["a first look at one charge, with several r²SCAN relaxations side by side, in our DFT code (81 atoms): 117 s on 16 vCPUs (AMD EPYC).", "a stretch of the search, which is many r²SCAN relaxations and elastic bands, in our DFT code, 4 runs (81 to 271 atoms): 2,768 to 7,179 s each on 16 vCPUs (AMD EPYC).", "r²SCAN single point, in our DFT code, 2 runs (81 atoms): 18 to 20 s each on 16 vCPUs (AMD EPYC).", "r²SCAN single point, at the higher cutoff and on the finer mesh, in our DFT code, 7 runs (271 atoms): 267 to 376 s each on 16 vCPUs (AMD EPYC).", "relaxations in r²SCAN and then in HSE06, in our DFT code, 3 runs (81 atoms): 77 to 94 s each on 16 vCPUs (AMD EPYC).", "elastic bands in r²SCAN and then in HSE06, with their ends' relaxations, in our DFT code, 4 runs (81 atoms): 432 to 753 s each on 16 vCPUs (AMD EPYC).", "HSE06 single point, in our DFT code (81 atoms): 62 s on 16 vCPUs (AMD EPYC).", "r²SCAN single points that test a closed shell against spin-polarised states, in our DFT code, 3 runs (81 to 271 atoms): 41 to 481 s each on 16 vCPUs (AMD EPYC)."]}